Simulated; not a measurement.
{"formula": "Pd5HgS", "space_group": "P4/mmm", "property": "band gap", "method": {"name": "HSE06, without phonons or spin–orbit coupling, but for the values that name the coupling", "program": "dft", "known_error": "In our tests HSE06 closed several narrow gaps, of up to 0.3 eV, and an optical one of 0.75 eV. A zero can also be false where the real crystal has a lower symmetry."}, "notes": ["The calculation keeps the crystal's symmetry, so it could miss a gap that needs orbitals or charges to order, or atoms to pair."], "structure": {"cell": {"a": 3.976, "c": 7.022}, "sites": [["Pd", "1a", 0, 0, 0], ["Pd", "4i", 0, 0.5, 0.297], ["Hg", "1c", 0.5, 0.5, 0], ["S", "1b", 0, 0, 0.5]], "relaxed_in": "r²SCAN", "starting_structure": "a calculated one from the Open Quantum Materials Database"}, "values": {"band_gap_eV": 0.0, "band_gap_with_spin_orbit_eV": 0.0}, "ground_state": {"method": "r²SCAN", "program": "dft", "energy_above_hull_meV_per_atom": 0, "band_gap_eV": 0.0, "band_gap_with_spin_orbit_eV": 0.0, "magnetic_order": "none"}, "notes_on_the_results": {"notes": ["When HSE06 is made self-consistent with spin–orbit coupling, there is still no gap."]}, "run_times": {"this_property": ["HSE06 single point with band energies (7 atoms, 128 k-points, bands at 6 k-points): 28 s on 16 vCPUs (Intel Xeon).", "HSE06 single point (7 atoms, 128 k-points): 10 s on 16 vCPUs (Intel Xeon).", "r²SCAN+SOC single point with band energies (7 atoms, 294 k-points, with a search for the band edges over many further k-points): 11 s on 16 vCPUs (Intel Xeon).", "HSE06+SOC single point with band energies (7 atoms, 128 k-points, bands at 3 k-points): 1.7 min on 16 vCPUs (Intel Xeon).", "Together these used 40 vCPU-minutes."]}}